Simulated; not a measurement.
{"formula": "CuAu3Al2", "space_group": "Imma", "property": "optical response and colour of a metal", "method": {"name": "r²SCAN", "program": "dft", "known_error": "In our tests on 21 metals, its reflectance near 633 nm missed the measured one by 4 percentage points in the median, but by 19 to 28 in copper, TiN and AuAl₂, and in an earlier test by 38 in VN."}, "notes": ["The spectrum is that of independent particles, without local fields or spin–orbit coupling. The free electrons' damping isn't calculated, but taken as 0.1 eV. The transitions between bands are smeared by 0.1 eV, and their lifetimes, which would smooth peaks and dips, are left out.", "A reflectance is a flat surface's at normal incidence, and the colour is that of its mirror reflection in daylight. They and ε are means over polarisations. The film is free-standing and has that mean ε, and the sunlight is AM1.5G. The sphere is far smaller than the wavelength, and a value for a range is a mean over photon energy.", "r²SCAN puts the filled d bands of Au too high, so any transitions from them begin too low, in a true metal by some tenths of an eV.", "The lowest plasmon is taken as the first energy at which ε₁ rises through zero with an ε₂ under 2, or under 5 if that zero is sharp. The strongest peak of energy loss can lie far higher. Over 8 eV ε₁ often grazes zero, so the plasmon can be many eV wide, and another zero could have counted. Its energy hasn't been tested against measurement."], "values": {"unscreened_plasma_energy_of_free_electrons_eV": 7.66, "least_unscreened_plasma_energy_over_polarisations_eV": 7.35, "polarisation_of_plasmon_and_onset": "none, as they are those of the mean ε", "lowest_plasmon_eV": 15.98, "interband_onset_eV": null, "reflectance_percent": {"450 nm": 67, "550 nm": 68, "633 nm": 69, "650 nm": 69}, "permittivity_at_633_nm": {"ε1": -14, "ε2": 21}, "interband_ε2": {"0.5 eV": 60, "0.75 eV": 32, "1 eV": 21, "1.25 eV": 18, "1.5 eV": 19, "2 eV": 20, "3 eV": 11, "5 eV": 3.6}, "plasmonic_quality_−ε1/ε2_at_633_nm": 0.65, "colour_CIELAB": {"L*": 86, "a*": -1, "b*": 2, "C*": 2}, "sunlight_absorbed_by_an_opaque_piece_percent": 25, "daylight_through_a_10_nm_film_percent": 21, "width_of_hyperbolic_range_eV": 0.0, "absorption_of_a_small_sphere_in_water_um2_per_um3": {"400 to 700 nm": 15, "700 to 1350 nm": 3.6}, "mean_interband_ε2_from_800_to_2500_nm": 27}, "structure": {"cell": {"a": 4.465, "b": 6.173, "c": 13.441}, "sites": [["Cu", "4e", 0, 0.25, 0.1693], ["Au", "4a", 0, 0, 0], ["Au", "8h", 0, 0.0045, 0.6657], ["Al", "4e", 0, 0.25, 0.4958], ["Al", "4e", 0, 0.25, 0.8332]], "relaxed_in": "r²SCAN", "starting_structure": "a calculated one from the Alexandria database"}, "ground_state": {"method": "r²SCAN", "program": "dft", "energy_above_hull_meV_per_atom": 57, "magnetic_order": "none"}, "notes_on_the_results": {"notes": ["The free electrons' plasma energy is 7.66 eV (8.0 along a, 7.6 along b and 7.3 along c). The mean ε₁ first rises through zero at 6.36 eV, but with an ε₂ of 3.8 that is too damped to count as a plasmon. With such a loss a zero counts only if its width is under a fifth of its energy, and this one's width is more than that energy. The lowest zero that is sharp, or has little loss, is the plasmon at 15.98 eV.", "The mean ε₂ of the transitions between bands is already over 1 at 0.3 eV, the lowest energy that is looked at, so no onset is given. A clear window, in which it stays under 1 just above the plasmon, is looked for only where the plasmon lies under 5 eV.", "At 633 nm, depending on the polarisation, it reflects 71% along a, 65% along b and 71% along c, a contrast of 6 points.", "Between 0.5 and 5 eV, a small sphere of it in water absorbs with its most prominent peak at 4.88 eV, where its cross-section for each volume is 122 μm² per μm³ and ε is −2.3 + 3.8i for the polarisation that absorbs most. The sphere's plasmon needs ε₁ near −3.5 and a small ε₂.", "From 6.22 eV to 6.42 eV, ε₁ is negative for one polarisation and positive for another. But to count as hyperbolic it has to be larger in size than ε₂ in both, and no such range is 0.05 eV wide. Within that stretch it comes nearest at 6.35 eV, where ε is −0.04 + 3.7i along a, 0.11 + 3.9i along b and −0.11 + 3.6i along c."]}, "run_times": {"this_property": ["r²SCAN single point with independent-particle optics (12 atoms, 320 k-points, 160-point k-mesh for the optics, 141 bands, k·p interpolation between the k-points): 2.6 min on 4 vCPUs (Intel Xeon)."]}}